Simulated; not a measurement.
{"formula": "NaMgF3", "space_group": "Pnma", "property": "elastic stiffness", "method": {"name": "r²SCAN, from the stresses under strains of about 1% with the atoms relaxed, at 0 K", "program": "dft", "known_error": "In our tests of r²SCAN on semiconductors and insulators without moments, the bulk modulus was typically 6% from the measured one (167 crystals), and the shear modulus 4%, mostly too high (57)."}, "notes": ["The constants are the independent ones, in Voigt's notation, with x along a and y in the plane of a and b.", "The first three moduli are a polycrystal's, as Hill's means of Reuss's and Voigt's bounds, and they give the sound speeds and the Debye temperature. The hydrostatic bulk modulus is a single crystal's, in the limit of zero pressure. The minimum conductivity is Cahill's estimate of what vibrations alone would carry in the same solid fully disordered, at high temperature, and isn't the crystal's.", "An elastically stable crystal can still have unstable vibrations.", "The remaining notes are on the crystal's structure and ground state.", "The gap of a halide in r²SCAN is typically 25 to 35% too narrow, by our tests."], "caution": "The crystal's structure or ground state is in some doubt; see the notes after the results.", "structure": {"cell": {"a": 5.483, "b": 7.622, "c": 5.318}, "sites": [["Na", "4c", 0.0523, 0.25, 0.486], ["Mg", "4a", 0, 0, 0], ["F", "4c", 0.469, 0.25, 0.595], ["F", "8d", 0.2039, 0.5498, 0.7009]], "relaxed_in": "r²SCAN", "starting_structure": "a measured one from the Crystallography Open Database"}, "values": {"bulk_modulus_GPa": 78.1, "shear_modulus_GPa": 47.0, "young_modulus_GPa": 117, "poisson_ratio": 0.25, "elastically_stable": true, "elastic_constants_GPa": {"C11": 150, "C12": 44.3, "C13": 55.6, "C22": 148, "C23": 39.6, "C33": 128, "C44": 41.9, "C55": 50.4, "C66": 48.4}, "density_g_per_cm3": 3.12, "hydrostatic_bulk_modulus_GPa": 77.9, "bulk_modulus_bounds_GPa": [77.9, 78.4], "shear_modulus_bounds_GPa": [46.7, 47.3], "universal_anisotropy_index": 0.07, "bulk_over_shear_modulus": 1.66, "young_moduli_along_x_y_z_GPa": [120, 130, 104], "linear_compressibilities_along_x_y_z_per_TPa": [3.56, 4.39, 4.89], "longitudinal_sound_speed_km_per_s": 6.72, "transverse_sound_speed_km_per_s": 3.88, "mean_sound_speed_km_per_s": 4.31, "debye_temperature_K": 575, "minimum_lattice_thermal_conductivity_W_per_m_K": 1.6}, "measured": ["The measured bulk modulus is 75.6 GPa, at room temperature, by Brillouin spectroscopy, on a single crystal (Zhao and Weidner, Physics and Chemistry of Minerals, 1993).", "The measured isotropic shear modulus is 46.7 GPa, at room temperature, by Brillouin spectroscopy, on a single crystal (Zhao and Weidner, Physics and Chemistry of Minerals, 1993).", "Crystals usually soften as they warm, so a modulus that is measured at room temperature tends to lie below the true one at 0 K.", "Measured: bulk modulus 75.7 GPa (perovskite, 298 K, adiabatic, Voigt-Reuss-Hill average).", "Measured: bulk modulus 75.6 GPa (single crystal, Brillouin scattering).", "Measured: bulk modulus 75.7 GPa (orthorhombic perovskite, 298 K, adiabatic, isotropic average).", "Measured: density 3.058 g/cm³ (orthorhombic perovskite, 298 K).", "Measured: density 3.058 g/cm³ (neighborite, perovskite type, Pcmn, X-ray density).", "Measured: shear modulus 46.7 GPa (single crystal, Brillouin spectroscopy).", "Measured: shear modulus 46.7 GPa (perovskite, 298 K, Voigt-Reuss-Hill average)."], "ground_state": {"method": "r²SCAN", "program": "dft", "energy_above_hull_meV_per_atom": 0, "magnetic_order": "none"}, "notes_on_the_results": {"notes": ["The remaining notes are on the crystal's structure and ground state.", "Only estimates put some other structures of this formula higher, so one may still be lower. They rest partly on a stored DFT result in the DFT code's r²SCAN, and partly on a structure that a learned potential relaxed, and DFT didn't."]}, "run_times": {"this_property": ["r²SCAN relaxation in a fixed cell for the elastic constants, 7 runs (20 atoms, 90 k-points): from 6 s (1 step) to 15 s (3 steps) on 16 vCPUs (AMD EPYC), summing to 76 s."]}}